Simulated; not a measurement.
{"material": "amorphous SiO₂/largely crystalline HfO₂ with an oxide layer of 50% La and 50% Y", "family": "dipole layers between amorphous silica and largely crystalline hafnia", "design": {"dopant": "Y", "codopant": "La", "share": 50}, "added_cations_1e14_per_cm2": {"La": 3.63, "Y": 3.63}, "method": "Learned potentials made this structure. NEP89 quenched the two films, and PET-MAD relaxed them, and then, with every mass set to 25 u, melted the middle of the stack at 5000 K, held it at 3200 K for 4.5 ps, cooled it to 1400 K in 9 ps and then to 100 K, and relaxed it. r²SCAN at 500 eV (PAW, Γ point, dipole correction) then relaxed it for up to 12 steps, towards 0.12 eV/Å. Atoms tagged 0 stayed where the potentials put them, and those tagged 2 moved as one body. The undoped stacks' and crystalline oxides' values were calculated beforehand in the DFT code, with the same PAW files. A threshold shift is the vacuum step of a blank, which is the same stack with a layer of HfO₂, less this stack's.", "check_against_measurements": "This method missed its check: for six elements, differences between mean shifts were 0.32 V off, where 0.25 was allowed and predicting no change gives 0.44. That supports a large change's direction, and not its size. The other quantities are unchecked. Measured with Y alone, in other stacks: −0.14 V for 0.1 nm of its oxide, and −0.22 V for 0.7 nm (Zheng et al., IEEE Transactions on Electron Devices, 2022).", "limits": "There is no silicon channel, gate metal or fixed charge, and the layer was put at the interface by hand. The potentials have no explicit long-range electrostatics. PET-MAD's energies favour large dipoles more than r²SCAN's do, so it probably exaggerates differences between layers. The slab's free faces can set its gap. The melt's height is fixed by an assumed volume for each oxide, which the added thickness mostly repeats.", "note": "This is one small glass. Its step scatters from glass to glass by 0.6 to 1.2 V, depending on the layer, so only the mean of many is a prediction. A state's shares are as the DFT code divides it among the atoms, and another division would give other shares.", "zero_of_the_shifts": "The blank only adds HfO₂ to HfO₂, which should shift nothing, yet its vacuum step lies 0.26 ± 0.05 V from that of the stack with no layer, for an unknown cause. So the zero of these shifts is unsure by about that much, and those from the blank were mostly more negative than the measured ones.", "threshold_shift_of_all_cells_V": {"mean": -0.47, "standard_error": 0.073, "cells": 127, "mean_from_the_stack_with_no_layer": -0.209}, "r2SCAN": {"vacuum_step_hafnia_less_silica_eV": -1.864, "slab_gap_eV": 3.703, "highest_filled_state_shares": {"O": 0.94, "Si": 0.03, "Hf": 0.0, "La": 0.0, "Y": 0.02}, "lowest_empty_state_shares": {"O": 0.42, "Si": 0.0, "Hf": 0.57, "La": 0.0, "Y": 0.0}, "threshold_shift_V": 0.238, "largest_force_left_eV_per_angstrom": 0.099, "dopants": {"La": {"effective_coordination_number": 5.76, "oxygen_bond_angstrom": 2.485, "share_of_its_oxygens_on_Si": 0.55, "share_of_its_oxygens_on_Hf": 0.68}, "Y": {"effective_coordination_number": 4.9, "oxygen_bond_angstrom": 2.251, "share_of_its_oxygens_on_Si": 0.6, "share_of_its_oxygens_on_Hf": 0.45}}, "Si_O_Si_bridges": 39, "oxygens_on_one_Si": 18, "O_O_bonds": 0}, "structure_from_the_learned_potentials": {"cell_angstrom": [10.5, 10.5, 29.0], "elements": "O O O Si O Si Si Si O O O O O O Si O Si Si O O O O O O Si O Si O O Si Si Si O Si O O O Si Si O O O O O O O O Si O O O Si O Si O O O O O O Si O Si O Si O Si O Si O Si O O O O O O O Hf O O O O O O Hf Hf Hf O Hf O Hf O O Hf O O O O O O O O O O Hf O O Hf O O O O Hf O Hf Hf O O O O Hf O Hf O O Hf O O O Hf Hf O O Hf Hf Hf Hf O Hf Hf O O Hf O O La O La Y O O O Y Y O O La O La O O Y O", "tags": "10100011111111100111100011000101010111110011101110101110000000100111000011211211212212221111122212121121122211221111222221211221111121222221222111111111111111111111", "positions_angstrom": [[6.888, 7.68, 11.615], [4.009, 0.845, 5.752], [7.647, 2.029, 14.838], [4.506, 9.771, 5.867], [3.148, 3.468, 6.22], [2.521, 4.906, 6.816], [3.859, 2.154, 9.72], [8.649, 1.693, 9.826], [9.691, 9.101, 12.796], [9.157, 3.114, 10.537], [2.854, 1.16, 12.893], [0.714, 4.773, 13.152], [3.845, 3.986, 12.99], [10.475, 5.367, 10.657], [6.087, 1.172, 11.447], [4.399, 2.02, 8.112], [7.486, 9.611, 6.059], [5.831, 8.887, 11.272], [6.215, 10.209, 12.23], [4.33, 8.441, 11.602], [9.238, 0.516, 10.797], [7.993, 0.663, 5.917], [10.472, 0.589, 6.302], [8.596, 8.468, 5.644], [10.09, 9.734, 11.327], [7.829, 5.441, 10.324], [9.773, 7.464, 6.2], [3.448, 8.718, 5.156], [9.188, 4.302, 8.33], [0.206, 8.043, 13.553], [3.411, 1.947, 6.815], [9.19, 4.651, 9.916], [0.634, 7.739, 5.311], [0.742, 1.99, 16.374], [2.069, 1.305, 7.473], [0.657, 2.246, 12.442], [1.049, 7.238, 12.411], [1.07, 5.694, 11.858], [4.021, 4.598, 11.56], [7.096, 1.668, 10.279], [2.666, 6.396, 6.108], [0.243, 10.16, 8.698], [9.934, 8.477, 10.33], [2.318, 1.811, 10.249], [4.204, 3.63, 10.285], [9.349, 5.873, 6.128], [6.044, 9.676, 9.864], [1.737, 1.261, 11.709], [1.815, 7.86, 9.323], [8.902, 1.745, 8.196], [4.666, 1.164, 10.711], [9.834, 4.478, 6.841], [5.264, 5.651, 11.295], [6.076, 2.15, 14.35], [2.617, 5.502, 11.249], [1.863, 9.152, 6.996], [10.144, 7.732, 7.777], [6.03, 9.548, 5.286], [9.42, 3.087, 6.036], [0.948, 4.583, 6.99], [9.185, 1.55, 6.596], [3.348, 5.159, 8.173], [6.876, 6.032, 11.524], [7.209, 9.273, 7.622], [2.166, 7.961, 5.882], [5.116, 0.964, 14.912], [0.389, 8.492, 9.004], [7.478, 5.489, 12.916], [1.078, 0.036, 7.358], [4.611, 9.432, 7.465], [5.838, 8.989, 8.42], [5.655, 7.423, 8.808], [3.354, 8.61, 19.654], [8.498, 8.939, 15.93], [1.77, 4.348, 23.791], [0.632, 0.842, 20.245], [0.786, 2.418, 17.98], [4.208, 0.839, 23.841], [1.679, 9.622, 19.405], [7.825, 4.254, 19.21], [1.805, 2.602, 21.835], [5.06, 9.976, 17.547], [1.768, 0.848, 23.788], [7.021, 7.843, 23.792], [5.534, 0.892, 20.216], [5.646, 4.343, 22.318], [0.398, 4.345, 22.316], [8.314, 6.092, 23.416], [0.328, 8.079, 20.171], [9.458, 3.098, 18.883], [0.308, 3.244, 15.379], [3.565, 5.834, 19.901], [2.311, 1.805, 15.918], [4.211, 4.341, 23.842], [5.646, 0.841, 22.319], [9.459, 0.844, 23.844], [6.219, 2.237, 12.698], [1.807, 9.593, 21.834], [7.199, 9.503, 18.915], [9.462, 4.343, 23.842], [0.275, 4.245, 20.12], [10.04, 4.785, 17.697], [9.778, 2.596, 22.026], [4.3, 8.061, 15.201], [5.978, 2.488, 17.74], [8.312, 9.591, 23.417], [9.782, 9.596, 22.028], [4.529, 2.591, 22.028], [8.792, 9.014, 19.892], [8.209, 1.625, 19.469], [7.056, 6.094, 21.833], [9.78, 6.094, 22.023], [4.662, 6.281, 18.337], [0.009, 9.065, 16.43], [8.537, 7.064, 19.428], [1.944, 2.414, 19.72], [8.311, 2.593, 23.419], [4.531, 9.59, 22.026], [7.057, 9.588, 21.835], [7.021, 4.345, 23.789], [1.77, 7.842, 23.785], [7.242, 3.85, 16.444], [1.807, 6.09, 21.83], [0.125, 5.445, 15.85], [1.987, 6.332, 18.824], [4.531, 6.091, 22.026], [0.395, 0.847, 22.318], [9.82, 9.702, 18.374], [5.789, 7.67, 20.215], [8.669, 2.617, 17.112], [5.172, 9.528, 19.443], [6.5, 2.626, 19.702], [9.462, 7.842, 23.838], [2.967, 0.884, 18.982], [0.398, 7.842, 22.314], [5.649, 7.841, 22.319], [3.062, 6.09, 23.414], [3.061, 2.593, 23.417], [4.211, 7.84, 23.842], [0.028, 6.198, 19.055], [3.062, 9.59, 23.416], [7.054, 2.592, 21.836], [7.018, 0.842, 23.789], [6.681, 6.053, 19.154], [5.707, 3.542, 15.142], [2.042, 5.65, 15.808], [9.096, 3.396, 13.303], [8.576, 4.814, 15.208], [7.787, 0.374, 17.042], [3.157, 7.256, 16.854], [3.136, 3.95, 19.634], [1.155, 8.843, 14.615], [6.954, 5.773, 17.112], [2.2, 3.084, 13.966], [4.194, 1.303, 16.988], [1.128, 10.254, 11.499], [1.821, 9.122, 17.447], [7.527, 6.991, 14.97], [10.469, 7.12, 17.142], [3.662, 9.483, 13.678], [9.871, 6.994, 14.487], [10.387, 0.64, 16.152], [3.673, 6.801, 9.472], [5.58, 4.55, 20.2]]}, "structure_after_r2SCAN": {"cell_angstrom": [10.5, 10.5, 29.0], "elements": "O O O Si O Si Si Si O O O O O O Si O Si Si O O O O O O Si O Si O O Si Si Si O Si O O O Si Si O O O O O O O O Si O O O Si O Si O O O O O O Si O Si O Si O Si O Si O Si O O O O O O O Hf O O O O O O Hf Hf Hf O Hf O Hf O O Hf O O O O O O O O O O Hf O O Hf O O O O Hf O Hf Hf O O O O Hf O Hf O O Hf O O O Hf Hf O O Hf Hf Hf Hf O Hf Hf O O Hf O O La O La Y O O O Y Y O O La O La O O Y O", "tags": "10100011111111100111100011000101010111110011101110101110000000100111000011211211212212221111122212121121122211221111222221211221111121222221222111111111111111111111", "positions_angstrom": [[6.949, 7.712, 11.559], [4.009, 0.845, 5.752], [7.764, 1.901, 14.642], [4.506, 9.771, 5.867], [3.148, 3.468, 6.22], [2.521, 4.906, 6.816], [3.906, 2.163, 9.692], [8.629, 1.686, 9.795], [9.808, 9.132, 12.748], [9.081, 3.118, 10.521], [2.938, 1.117, 12.774], [0.789, 4.766, 13.11], [4.052, 4.002, 12.922], [10.516, 5.266, 10.604], [6.112, 1.152, 11.348], [4.399, 2.02, 8.112], [7.486, 9.611, 6.059], [5.876, 8.895, 11.244], [6.27, 10.22, 12.184], [4.379, 8.452, 11.586], [9.227, 0.572, 10.843], [7.993, 0.663, 5.917], [10.472, 0.589, 6.302], [8.596, 8.468, 5.644], [10.118, 9.773, 11.268], [7.861, 5.502, 10.246], [9.773, 7.464, 6.2], [3.448, 8.718, 5.156], [9.188, 4.302, 8.33], [0.337, 7.997, 13.345], [3.411, 1.947, 6.815], [9.182, 4.648, 9.891], [0.634, 7.739, 5.311], [0.938, 1.781, 16.076], [2.069, 1.305, 7.473], [0.774, 2.263, 12.31], [1.076, 7.19, 12.161], [1.125, 5.618, 11.763], [4.132, 4.6, 11.484], [7.064, 1.612, 10.124], [2.666, 6.396, 6.108], [0.243, 10.16, 8.698], [9.887, 8.509, 10.294], [2.359, 1.862, 10.168], [4.343, 3.617, 10.234], [9.349, 5.873, 6.128], [6.053, 9.689, 9.843], [1.826, 1.242, 11.604], [1.797, 7.857, 9.325], [8.902, 1.745, 8.196], [4.666, 1.134, 10.677], [9.834, 4.478, 6.841], [5.294, 5.723, 11.185], [6.204, 2.144, 14.172], [2.669, 5.406, 11.182], [1.863, 9.152, 6.996], [10.144, 7.732, 7.777], [6.03, 9.548, 5.286], [9.42, 3.087, 6.036], [0.948, 4.583, 6.99], [9.185, 1.55, 6.596], [3.348, 5.159, 8.173], [6.899, 6.071, 11.436], [7.209, 9.273, 7.622], [2.166, 7.961, 5.882], [5.22, 0.966, 14.691], [0.379, 8.494, 8.997], [7.468, 5.502, 12.819], [1.078, 0.036, 7.358], [4.611, 9.432, 7.465], [5.838, 8.989, 8.42], [5.655, 7.423, 8.808], [3.649, 8.436, 19.238], [8.672, 8.778, 15.731], [2.083, 4.128, 23.442], [0.899, 0.624, 19.914], [1.007, 2.196, 17.678], [4.522, 0.619, 23.492], [1.957, 9.43, 19.006], [8.045, 4.035, 18.756], [2.118, 2.381, 21.486], [5.407, 9.956, 17.216], [2.082, 0.628, 23.439], [7.335, 7.622, 23.443], [5.808, 0.68, 19.872], [5.96, 4.122, 21.969], [0.711, 4.124, 21.967], [8.628, 5.871, 23.067], [0.638, 7.858, 19.828], [9.717, 2.891, 18.551], [0.47, 3.047, 15.129], [3.893, 5.579, 19.536], [2.521, 1.66, 15.656], [4.525, 4.121, 23.493], [5.959, 0.62, 21.97], [9.772, 0.624, 23.495], [6.347, 2.265, 12.533], [2.12, 9.372, 21.485], [7.48, 9.224, 18.592], [9.775, 4.123, 23.492], [0.586, 4.009, 19.777], [10.257, 4.605, 17.374], [10.091, 2.376, 21.677], [4.634, 7.84, 14.985], [6.255, 2.322, 17.439], [8.626, 9.371, 23.068], [10.096, 9.376, 21.679], [4.843, 2.371, 21.679], [9.1, 8.816, 19.558], [8.46, 1.421, 19.141], [7.37, 5.873, 21.484], [10.094, 5.873, 21.674], [4.936, 6.057, 17.974], [0.206, 8.854, 16.125], [8.845, 6.856, 19.109], [2.19, 2.224, 19.386], [8.625, 2.373, 23.07], [4.844, 9.37, 21.677], [7.371, 9.367, 21.486], [7.334, 4.125, 23.44], [2.084, 7.622, 23.436], [7.543, 3.717, 16.244], [2.12, 5.87, 21.48], [0.308, 5.281, 15.49], [2.301, 6.08, 18.504], [4.845, 5.87, 21.677], [0.708, 0.626, 21.969], [10.142, 9.496, 18.07], [6.038, 7.439, 19.872], [8.964, 2.403, 16.791], [5.464, 9.334, 19.066], [6.758, 2.42, 19.374], [9.776, 7.621, 23.489], [3.203, 0.686, 18.65], [0.711, 7.622, 21.964], [5.963, 7.62, 21.97], [3.375, 5.87, 23.065], [3.374, 2.372, 23.068], [4.524, 7.62, 23.493], [0.336, 5.988, 18.708], [3.376, 9.369, 23.067], [7.368, 2.371, 21.487], [7.331, 0.621, 23.44], [6.987, 5.883, 18.836], [5.926, 3.524, 15.003], [2.268, 5.29, 15.454], [9.254, 3.165, 13.114], [8.803, 4.652, 14.936], [7.953, 0.213, 16.717], [3.356, 6.942, 16.499], [3.46, 3.682, 19.185], [1.412, 8.718, 14.341], [7.242, 5.684, 16.827], [2.393, 3.103, 13.86], [4.407, 1.269, 16.771], [1.166, 10.271, 11.348], [2.091, 8.926, 17.071], [7.52, 6.894, 14.759], [10.856, 6.91, 16.844], [3.813, 9.476, 13.652], [10.044, 6.984, 14.339], [10.619, 0.42, 15.825], [3.667, 6.816, 9.441], [5.872, 4.348, 19.871]]}, "run_times": ["melt and quench of 2 cells with the learned potential PET-MAD, 64 runs (164 atoms): 2,555 to 6,030 s each on 4 vCPUs (AMD EPYC, Intel Xeon).", "r²SCAN relaxation, 128 runs (164 atoms): 91 to 1,056 s each on 16 vCPUs (AMD EPYC, Intel Xeon).", "HSE06 single point, 4 runs (164 atoms): 394 to 1,043 s each on 16 vCPUs (AMD EPYC, Intel Xeon)."]}